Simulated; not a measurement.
{"property": "how strain changes a point defect's energies", "host": "B2 NiAl", "formula": "NiAl", "defect": "Ir on a site of Ni", "symbol": "Ir_Ni", "method": "Plane-wave PAW DFT, in a supercell of 128 sites with 6×6×6 k-points, Methfessel–Paxton smearing of 0.2 eV and the defect's own symmetry, at 0 K and without vibrations, dispersion or spin–orbit coupling. It started on that site and was rattled and relaxed, and no other site was searched. PBEsol relaxed the atoms to 0.005 eV/Å without strain, and to 0.01 at each strain of the series. r²SCAN and RPBE each moved the atoms again, without strain. Each method has its own lattice and elastic constants, and its cutoff's middle is 390 eV in PBEsol, 570 eV in r²SCAN and 390 eV in RPBE. Each relaxed cell was searched for lower electronic states of that symmetry. A strained one starts from the unstrained structure and magnetic order, so another form may come lower under strain. Dipoles come from the stress less the perfect supercell's, averaged over the defect's own symmetry.", "known_error": "On about 4×4×4 k-points the main method (PBEsol, or RPBE in Fe, Co and Ni) missed 63 measured volumes of solutes and vacancies in elemental metals by just over 25% of their mean size on average, with every clear sign right, which narrowly fails a mark that was set beforehand. It was worst in iron and for both vacancies that were checked, whose contractions came out about twice the measured ones. No compound was checked. The series' departures from straight lines depend on the k-mesh, and are unsure.", "definitions": "Strain and stress are positive in tension. The conventional cell's a lies along x and its b in the plane of x and y, and tensors are listed as xx, yy, zz, yz, xz and xy. The elastic dipole is minus the formation energy's slope in the strain, with the atoms' chemical potentials fixed. The relaxation volume is that energy's slope in the pressure, where 1 Å³ is 6.24 meV/GPa. It's the crystal's change of volume at a fixed number of sites. An atom's listed neighbours are only its nearest, and may leave out bonds that are over about a tenth longer. Under biaxial strain the crystal is a film on the named plane with a free face, and under uniaxial stress a bar along the named direction with free sides, both by linear elasticity.", "notes": [], "host_crystal": {"space_group": "Pm-3m", "a_b_c_Å": {"PBEsol": [2.862, 2.862, 2.862], "r²SCAN": [2.864, 2.864, 2.864], "RPBE": [2.916, 2.916, 2.916]}, "volume_per_atom_Å3": {"PBEsol": 11.72, "r²SCAN": 11.74, "RPBE": 12.4}, "bulk_modulus_GPa": {"PBEsol": 173, "r²SCAN": 176, "RPBE": 149}, "elastic_constants_in_PBEsol_GPa": {"C11": 225, "C12": 147, "C44": 128}}, "structure_in_PBEsol": {"point_group_within_0.04_Å": "m-3m", "in_words": "One Ir has 8 Al at 2.53 Å, and lies on a site of Ni, which in the perfect crystal has 8 neighbours at a mean 2.48 Å.", "nearest_atoms_Å": ["Ir 0.00 0.00 0.00", "Al 1.46 1.46 1.46", "Al -1.46 1.46 1.46", "Al -1.46 -1.46 1.46", "Al 1.46 1.46 -1.46", "Al -1.46 1.46 -1.46", "Al 1.46 -1.46 1.46", "Al -1.46 -1.46 -1.46", "Al 1.46 -1.46 -1.46"]}, "Bader_charges_and_volumes_in_PBEsol": "Ir -3.15 e and 25.1 Å³; the perfect host's Al +1.74 e and 6.2 Å³; the perfect host's Ni -1.74 e and 17.2 Å³", "elastic_dipole_eV": {"PBEsol": [4.7, 4.7, 4.7, 0.0, 0.0, 0.0], "r²SCAN": [4.9, 4.9, 4.9, 0.0, 0.0, 0.0], "RPBE": [3.8, 3.8, 3.8, 0.0, 0.0, 0.0]}, "relaxation_volume_Å3": {"PBEsol": 4.3, "r²SCAN": 4.4, "RPBE": 4.1}, "slopes_of_the_formation_energy": {"meV_per_%_of_biaxial_strain": {"(0 0 1)": {"PBEsol": -32, "r²SCAN": -35, "RPBE": -26}}, "meV_per_%_of_strain_under_uniaxial_stress": {"[1 0 0]": {"PBEsol": -10, "r²SCAN": -11, "RPBE": -8}}}, "agreement_of_the_methods": "Each of the defect's volumes and slopes has 3 methods. Of the 3 that aren't close to zero, they agree on every sign, and their range is a median 26% of the largest size.", "series_in_PBEsol": {"hydrostatic_pressure": {"volume_change_%": [-1.5, 0.0, 1.5], "pressure_GPa": [2.68, 0.0, -2.5], "defect": {"change_in_formation_energy_meV": [73, 0, -67], "mean_distance_from_Ir_to_its_8_nearest_Al_Å": [2.523, 2.534, 2.546]}}, "biaxial_strain_on_(0 0 1)": {"strain_%": [-2.0, -1.0, 0.0, 1.0, 2.0], "stress_GPa": [-3.42, -1.75, 0.0, 1.86, 3.87], "volume_change_per_unit_strain": 0.69, "defect": {"change_in_formation_energy_meV": [86, 38, 0, -27, -49], "mean_distance_from_Ir_to_its_8_nearest_Al_Å": [2.524, 2.529, 2.534, 2.539, 2.545]}}, "uniaxial_stress_along_[1 0 0]": {"strain_%": [-1.0, 0.0, 1.0], "stress_GPa": [-1.16, 0.0, 1.02], "volume_change_per_unit_strain": 0.21, "defect": {"change_in_formation_energy_meV": [12, 0, -8], "mean_distance_from_Ir_to_its_8_nearest_Al_Å": [2.533, 2.534, 2.536]}}}, "run_times": ["PBEsol relaxation, in the DFT code (128 atoms): 57 s on 32 vCPUs (Intel Xeon).", "PBEsol relaxation and search for lower states of the perfect supercell, in the DFT code (128 atoms): 56 s on 32 vCPUs (AMD EPYC).", "PBEsol relaxation and search for lower states, in the DFT code (128 atoms): 172 s on 32 vCPUs (AMD EPYC 9755).", "PBEsol relaxations and searches for lower states under strain of the perfect supercell, in the DFT code, 3 runs (128 atoms): 116 to 393 s each on 32 vCPUs (AMD EPYC).", "PBEsol relaxations and searches for lower states under strain, in the DFT code, 3 runs (128 atoms): 249 to 1,557 s each on 32 vCPUs (Intel Xeon).", "r²SCAN relaxation and search for lower states of the perfect supercell, in the DFT code (128 atoms): 123 s on 32 vCPUs (AMD EPYC).", "r²SCAN relaxation and search for lower states, in the DFT code (128 atoms): 656 s on 32 vCPUs (AMD EPYC 9755).", "RPBE relaxation and search for lower states of the perfect supercell, in the DFT code (128 atoms): 76 s on 32 vCPUs (AMD EPYC).", "RPBE relaxation and search for lower states, in the DFT code (128 atoms): 208 s on 32 vCPUs (AMD EPYC 9755)."]}